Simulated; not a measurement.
{"material": "amorphous Pr₂Si₂O₇ on GaP", "family": "amorphous insulators on silicon, germanium and other cubic channels", "design": {"channel": "GaP", "host": "Pr", "guest": "Si", "share": 0.5, "nitrogen": 0}, "what": "one periodic stack of amorphous Pr₂Si₂O₇ and GaP(001), with two interfaces", "formula": "Ga48Pr22O89P40Si22", "method": "A stack is periodic, with two abrupt interfaces on GaP(001), and has no native oxide, interlayer, hydrogen or fixed charge. Both of the channel's faces end in Ga. The insulator has just enough extra anions to take the electrons of the faces' cut bonds. The insulator was melted and quenched between the faces by the learned potential PET-MAD, with every mass set to 25 u, under restraints that keep the channel whole, its back bonds free of anions, the anions apart and the film unpolarised. Then r²SCAN relaxed it for up to about eight steps at one k-point, with the channel's inner planes held, and lined up the two sides by the potentials at their atoms. The insulator's edges are medians over 6 cells of the glass alone, which PET-MAD quenched and r²SCAN relaxed. They are from PBE0 with 1/ε∞ of exact exchange, in one snapshot of PET-MAD's zero-point and 300 K vibrations. The channel's edges are HSE06's at r²SCAN's lattice, with the valence edge raised as spin–orbit coupling raises r²SCAN's. The code is our DFT code, but for the channel's lattice and spin–orbit shift and the glass's ε∞, which are VASP's.", "check_against_measurements": {"summary": "This method failed its check, against internal photoemission from one group on 12 channels and photoemission from seven groups on silicon. Between channels, a change in the insulator's conduction edge over the channel's valence edge was 0.68 eV off (root mean square), where 0.5 was allowed and predicting no change gives 0.70. A change of insulator was 0.69 eV off for electrons, against 0.64, and 0.87 for holes, against 0.92. Without silica, both were about twice as far off as predicting no change. Against internal photoemission, the conduction edges of insulators other than silica lay 0.5 eV too low on silicon, on average, and 0.5 eV too high on germanium. Barriers for holes were 0.7 eV too high on average, and Al₂O₃'s and HfO₂'s on silicon 0.9 to 2.3 eV too high. Nine of the alloy channels weren't compared, SiGe among them. The channel's gap, which the barrier for electrons subtracts, is unchecked, as are the density, the permittivity and the bonds.", "properties": {}}, "known_limit": "Where our DFT code holds a lanthanide's 4f shell in the core, it uses pslibrary's PAW files with an added f projector. That projector was set by agreement with VASP, so a repeat in VASP isn't wholly independent.", "caveats": ["The potential feels no long-range field, and it sets where the ions near the interface end up, and so the interface's dipole. Melting eight pairs again in r²SCAN moved their mean barriers by up to 0.7 eV, and the standard errors leave that out.", "A stack has a gap if r²SCAN gives it over 0.3 eV at its one k-point. The others are averaged in, and the mean is unsound if they are the majority.", "The learned potential treated Pr as La. DFT has Pr with its 4f shell in the core, so the edges leave out any 4f levels.", "By our own rule, a cell is partly crystallised if its cations' strongest Bragg peak is over half a perfect crystal's. Glassy ones have 0.15 to 0.4 of it, and some lie between.", "The hybrid's gaps of these glasses can miss those of real films by about 2 eV either way. Silica's is 9.9 eV against a measured 8.9 (Afanas'ev and Stesmans, 2000)."], "this_stack": {"electron_barrier_ev": 2.362, "hole_barrier_ev": 2.164, "r2scan_gap_at_one_k_point_ev": 1.957}, "mean_of_all_stacks": {"electron_barrier_ev": 2.136, "hole_barrier_ev": 2.391, "percent_with_a_gap": 100.0}, "partly_crystallised": false, "strongest_bragg_peak_of_the_cations": 0.214, "mean_atom_of_the_channel_faces": {"bonds_to_insulator_anions": 1.938, "bonds_to_insulator_cations": 0.062, "bonds_along_the_face": 0.0, "share_with_under_four_bonds": 0.062}, "largest_force_left_ev_angstrom": 0.175, "quench_ps": 14.1, "structure_from_learned_potential": {"lattice_angstrom": [[10.9, 0.0, 0.0], [0.0, 10.9, 0.0], [0.0, 0.0, 32.138]], "sites_fractional": [["Ga", 0.0249, 0.005, 0.4181], ["Ga", 0.2443, 0.2411, 0.4196], ["Ga", 0.0315, 0.5215, 0.4164], ["Ga", 0.2392, 0.749, 0.4247], ["Ga", 0.5224, 0.0328, 0.4284], ["Ga", 0.7447, 0.2439, 0.4232], ["Ga", 0.5163, 0.5254, 0.4312], ["Ga", 0.7362, 0.7294, 0.4314], ["P", 0.1351, 0.3775, 0.3778], ["P", 0.3871, 0.1286, 0.3814], ["P", 0.1273, 0.8675, 0.3769], ["P", 0.3823, 0.632, 0.3856], ["P", 0.626, 0.3833, 0.3854], ["P", 0.879, 0.1257, 0.3826], ["P", 0.6261, 0.875, 0.3883], ["P", 0.875, 0.6291, 0.3834], ["Ga", 0.0023, 0.2521, 0.3384], ["Ga", 0.2559, 0.0023, 0.3391], ["Ga", 0.9962, 0.7477, 0.3376], ["Ga", 0.2603, 0.5077, 0.339], ["Ga", 0.5066, 0.256, 0.3394], ["Ga", 0.7482, 0.9973, 0.3412], ["Ga", 0.5037, 0.7559, 0.3413], ["Ga", 0.7527, 0.5013, 0.3403], ["P", 0.125, 0.125, 0.2968], ["P", 0.375, 0.375, 0.2968], ["P", 0.125, 0.625, 0.2968], ["P", 0.375, 0.875, 0.2968], ["P", 0.625, 0.125, 0.2968], ["P", 0.875, 0.375, 0.2968], ["P", 0.625, 0.625, 0.2968], ["P", 0.875, 0.875, 0.2968], ["Ga", 0.0, 0.0, 0.2544], ["Ga", 0.25, 0.25, 0.2544], ["Ga", 0.0, 0.5, 0.2544], ["Ga", 0.25, 0.75, 0.2544], ["Ga", 0.5, 0.0, 0.2544], ["Ga", 0.75, 0.25, 0.2544], ["Ga", 0.5, 0.5, 0.2544], ["Ga", 0.75, 0.75, 0.2544], ["P", 0.125, 0.375, 0.212], ["P", 0.375, 0.125, 0.212], ["P", 0.125, 0.875, 0.212], ["P", 0.375, 0.625, 0.212], ["P", 0.625, 0.375, 0.212], ["P", 0.875, 0.125, 0.212], ["P", 0.625, 0.875, 0.212], ["P", 0.875, 0.625, 0.212], ["Ga", 0.0, 0.25, 0.1696], ["Ga", 0.25, 0.0, 0.1696], ["Ga", 0.0, 0.75, 0.1696], ["Ga", 0.25, 0.5, 0.1696], ["Ga", 0.5, 0.25, 0.1696], ["Ga", 0.75, 0.0, 0.1696], ["Ga", 0.5, 0.75, 0.1696], ["Ga", 0.75, 0.5, 0.1696], ["P", 0.125, 0.125, 0.1272], ["P", 0.375, 0.375, 0.1272], ["P", 0.125, 0.625, 0.1272], ["P", 0.375, 0.875, 0.1272], ["P", 0.625, 0.125, 0.1272], ["P", 0.875, 0.375, 0.1272], ["P", 0.625, 0.625, 0.1272], ["P", 0.875, 0.875, 0.1272], ["Ga", 0.9981, 0.0015, 0.0843], ["Ga", 0.2552, 0.2472, 0.0819], ["Ga", 0.9965, 0.5042, 0.0833], ["Ga", 0.2452, 0.7517, 0.0833], ["Ga", 0.4941, 0.0006, 0.084], ["Ga", 0.7495, 0.257, 0.0849], ["Ga", 0.5013, 0.4965, 0.0833], ["Ga", 0.7501, 0.7524, 0.0872], ["P", 0.1218, 0.3764, 0.0428], ["P", 0.3829, 0.1231, 0.0373], ["P", 0.1145, 0.8755, 0.0398], ["P", 0.376, 0.6283, 0.0436], ["P", 0.6289, 0.3733, 0.04], ["P", 0.8763, 0.1337, 0.0446], ["P", 0.6268, 0.8751, 0.0471], ["P", 0.8722, 0.6408, 0.0425], ["Ga", 0.0178, 0.2344, 0.0], ["Ga", 0.2315, 0.0109, 0.9993], ["Ga", 0.9599, 0.7888, 0.9941], ["Ga", 0.2651, 0.4867, 0.0042], ["Ga", 0.5594, 0.2073, 0.9948], ["Ga", 0.7198, 0.0318, 0.0077], ["Ga", 0.5208, 0.7395, 0.0032], ["Ga", 0.732, 0.5321, 0.0023], ["O", 0.1867, 0.5672, 0.8783], ["O", 0.9909, 0.2219, 0.8814], ["O", 0.6679, 0.4858, 0.7235], ["O", 0.3692, 0.345, 0.7307], ["O", 0.6344, 0.9491, 0.5197], ["O", 0.0078, 0.9667, 0.4751], ["O", 0.1364, 0.9543, 0.7614], ["Pr", 0.244, 0.4515, 0.5009], ["Si", 0.8376, 0.5654, 0.8254], ["O", 0.6431, 0.8879, 0.603], ["Pr", 0.6572, 0.5085, 0.9049], ["O", 0.1258, 0.8867, 0.8408], ["Pr", 0.6213, 0.3907, 0.5197], ["O", 0.3027, 0.2434, 0.9115], ["O", 0.0113, 0.3206, 0.5316], ["O", 0.8139, 0.2879, 0.478], ["Pr", 0.6651, 0.0265, 0.6755], ["O", 0.4274, 0.4978, 0.6164], ["O", 0.4331, 0.9465, 0.8917], ["Si", 0.3906, 0.3342, 0.936], ["Si", 0.0358, 0.8428, 0.685], ["Pr", 0.5907, 0.707, 0.7364], ["Si", 0.7695, 0.1795, 0.5992], ["Si", 0.4422, 0.6041, 0.582], ["O", 0.2738, 0.2225, 0.6669], ["O", 0.5178, 0.121, 0.7994], ["O", 0.5057, 0.1989, 0.6827], ["Si", 0.194, 0.9765, 0.8088], ["O", 0.7602, 0.3213, 0.5828], ["O", 0.7032, 0.7957, 0.6835], ["O", 0.8305, 0.4861, 0.5234], ["O", 0.5616, 0.5746, 0.5535], ["O", 0.1118, 0.463, 0.696], ["O", 0.268, 0.2631, 0.4753], ["Pr", 0.619, 0.3369, 0.7791], ["Si", 0.1833, 0.6769, 0.576], ["Pr", 0.9995, 0.5374, 0.9157], ["Si", 0.8802, 0.2526, 0.9138], ["Pr", 0.9061, 0.8416, 0.8475], ["O", 0.8036, 0.5097, 0.9522], ["O", 0.5311, 0.2749, 0.9406], ["O", 0.1456, 0.1103, 0.432], ["O", 0.8523, 0.6185, 0.6976], ["O", 0.1175, 0.1136, 0.5597], ["O", 0.8431, 0.4014, 0.6644], ["Pr", 0.0265, 0.2803, 0.6813], ["Si", 0.4965, 0.8916, 0.6025], ["O", 0.1231, 0.9385, 0.6604], ["Pr", 0.9938, 0.9668, 0.5956], ["O", 0.9517, 0.3115, 0.9543], ["O", 0.3559, 0.717, 0.9149], ["O", 0.9768, 0.9627, 0.9063], ["O", 0.1683, 0.1156, 0.8243], ["Si", 0.8094, 0.4733, 0.7069], ["Si", 0.1103, 0.2612, 0.5663], ["Pr", 0.4275, 0.203, 0.6092], ["O", 0.4525, 0.451, 0.478], ["O", 0.0796, 0.5897, 0.5529], ["O", 0.7443, 0.9164, 0.8989], ["O", 0.438, 0.9823, 0.5642], ["O", 0.0216, 0.1589, 0.7406], ["O", 0.2477, 0.3162, 0.5614], ["O", 0.0483, 0.3058, 0.6093], ["O", 0.2928, 0.5617, 0.754], ["Si", 0.8469, 0.9789, 0.9284], ["O", 0.7303, 0.0869, 0.7409], ["Pr", 0.164, 0.0863, 0.8998], ["O", 0.2088, 0.5582, 0.9564], ["O", 0.1195, 0.7456, 0.7095], ["O", 0.7659, 0.1929, 0.8136], ["Si", 0.005, 0.0168, 0.7499], ["O", 0.1956, 0.6604, 0.6253], ["Pr", 0.2216, 0.0397, 0.4956], ["O", 0.8421, 0.9279, 0.977], ["Si", 0.373, 0.217, 0.7043], ["Si", 0.5189, 0.0403, 0.5238], ["Pr", 0.3127, 0.8833, 0.6971], ["O", 0.6389, 0.6133, 0.4565], ["O", 0.9161, 0.0133, 0.7913], ["O", 0.933, 0.7966, 0.651], ["O", 0.1423, 0.6197, 0.4459], ["O", 0.7794, 0.3411, 0.8936], ["O", 0.3135, 0.6165, 0.5542], ["Si", 0.318, 0.4253, 0.773], ["Si", 0.808, 0.7141, 0.6603], ["O", 0.6291, 0.1446, 0.6135], ["Si", 0.2884, 0.5824, 0.9131], ["O", 0.8956, 0.4134, 0.7433], ["O", 0.1204, 0.1203, 0.9767], ["O", 0.6514, 0.1255, 0.4496], ["O", 0.8734, 0.6776, 0.7939], ["Pr", 0.0051, 0.2713, 0.8094], ["O", 0.2606, 0.9309, 0.9481], ["O", 0.4407, 0.0206, 0.4805], ["O", 0.8081, 0.1257, 0.9295], ["O", 0.3513, 0.0994, 0.7361], ["O", 0.849, 0.1295, 0.6402], ["O", 0.4293, 0.7096, 0.6987], ["O", 0.8125, 0.7961, 0.4764], ["O", 0.8331, 0.1, 0.5618], ["O", 0.4798, 0.8574, 0.9664], ["Pr", 0.5961, 0.0545, 0.8699], ["O", 0.8934, 0.8476, 0.5504], ["O", 0.7802, 0.648, 0.6166], ["O", 0.4432, 0.9624, 0.6434], ["O", 0.1506, 0.8166, 0.561], ["O", 0.1817, 0.3799, 0.7867], ["O", 0.3555, 0.3584, 0.9845], ["O", 0.9579, 0.4765, 0.8274], ["Pr", 0.907, 0.4756, 0.596], ["O", 0.7085, 0.9532, 0.8166], ["Si", 0.3823, 0.86, 0.9289], ["Pr", 0.8145, 0.0307, 0.4951], ["Pr", 0.0652, 0.5678, 0.7574], ["Si", 0.44, 0.0275, 0.7714], ["O", 0.2319, 0.8369, 0.4726], ["O", 0.0054, 0.4422, 0.4661], ["Pr", 0.0277, 0.7555, 0.4985], ["Si", 0.7667, 0.0631, 0.7883], ["O", 0.9865, 0.7179, 0.9458], ["O", 0.7039, 0.4994, 0.8203], ["O", 0.4373, 0.4146, 0.8026], ["O", 0.4537, 0.7484, 0.5985], ["O", 0.9462, 0.9267, 0.7154], ["O", 0.4028, 0.4759, 0.9139], ["O", 0.6036, 0.617, 0.9773], ["Pr", 0.7072, 0.753, 0.5473], ["Pr", 0.2962, 0.5419, 0.6752], ["O", 0.5302, 0.185, 0.5358], ["Si", 0.9133, 0.3844, 0.4989], ["O", 0.3405, 0.9515, 0.8], ["O", 0.8299, 0.6323, 0.872], ["O", 0.5057, 0.9226, 0.7423]]}, "structure_after_r2scan": {"lattice_angstrom": [[10.9, 0.0, 0.0], [0.0, 10.9, 0.0], [0.0, 0.0, 32.138]], "sites_fractional": [["Ga", 0.0169, 0.0049, 0.4176], ["Ga", 0.2369, 0.2352, 0.4207], ["Ga", 0.0209, 0.5147, 0.4166], ["Ga", 0.2276, 0.7429, 0.4252], ["Ga", 0.5118, 0.0294, 0.4269], ["Ga", 0.7365, 0.2393, 0.4239], ["Ga", 0.5033, 0.5213, 0.4321], ["Ga", 0.723, 0.7261, 0.4294], ["P", 0.1306, 0.3745, 0.3781], ["P", 0.3823, 0.1306, 0.3801], ["P", 0.1196, 0.8638, 0.3766], ["P", 0.3747, 0.6305, 0.3855], ["P", 0.6201, 0.3814, 0.3859], ["P", 0.8743, 0.1274, 0.382], ["P", 0.6178, 0.8733, 0.3867], ["P", 0.8684, 0.6264, 0.3829], ["Ga", 0.9998, 0.2498, 0.3384], ["Ga", 0.2516, 0.9995, 0.3401], ["Ga", 0.9922, 0.7436, 0.3375], ["Ga", 0.2564, 0.5045, 0.3395], ["Ga", 0.5052, 0.255, 0.3394], ["Ga", 0.7459, 0.9957, 0.3414], ["Ga", 0.499, 0.752, 0.341], ["Ga", 0.7484, 0.4973, 0.3406], ["P", 0.125, 0.125, 0.2968], ["P", 0.375, 0.375, 0.2968], ["P", 0.125, 0.625, 0.2968], ["P", 0.375, 0.875, 0.2968], ["P", 0.625, 0.125, 0.2968], ["P", 0.875, 0.375, 0.2968], ["P", 0.625, 0.625, 0.2968], ["P", 0.875, 0.875, 0.2968], ["Ga", 0.0, 0.0, 0.2544], ["Ga", 0.25, 0.25, 0.2544], ["Ga", 0.0, 0.5, 0.2544], ["Ga", 0.25, 0.75, 0.2544], ["Ga", 0.5, 0.0, 0.2544], ["Ga", 0.75, 0.25, 0.2544], ["Ga", 0.5, 0.5, 0.2544], ["Ga", 0.75, 0.75, 0.2544], ["P", 0.125, 0.375, 0.212], ["P", 0.375, 0.125, 0.212], ["P", 0.125, 0.875, 0.212], ["P", 0.375, 0.625, 0.212], ["P", 0.625, 0.375, 0.212], ["P", 0.875, 0.125, 0.212], ["P", 0.625, 0.875, 0.212], ["P", 0.875, 0.625, 0.212], ["Ga", 0.0, 0.25, 0.1696], ["Ga", 0.25, 0.0, 0.1696], ["Ga", 0.0, 0.75, 0.1696], ["Ga", 0.25, 0.5, 0.1696], ["Ga", 0.5, 0.25, 0.1696], ["Ga", 0.75, 0.0, 0.1696], ["Ga", 0.5, 0.75, 0.1696], ["Ga", 0.75, 0.5, 0.1696], ["P", 0.125, 0.125, 0.1272], ["P", 0.375, 0.375, 0.1272], ["P", 0.125, 0.625, 0.1272], ["P", 0.375, 0.875, 0.1272], ["P", 0.625, 0.125, 0.1272], ["P", 0.875, 0.375, 0.1272], ["P", 0.625, 0.625, 0.1272], ["P", 0.875, 0.875, 0.1272], ["Ga", 0.0033, 0.9983, 0.0852], ["Ga", 0.253, 0.248, 0.083], ["Ga", 0.9968, 0.5026, 0.0841], ["Ga", 0.2474, 0.7511, 0.0839], ["Ga", 0.4975, 0.0016, 0.0844], ["Ga", 0.7476, 0.2536, 0.0852], ["Ga", 0.4996, 0.5006, 0.0842], ["Ga", 0.7527, 0.748, 0.0873], ["P", 0.1223, 0.3763, 0.042], ["P", 0.3786, 0.1201, 0.037], ["P", 0.1184, 0.8715, 0.0397], ["P", 0.3776, 0.6306, 0.0417], ["P", 0.6303, 0.38, 0.0404], ["P", 0.8834, 0.1374, 0.0436], ["P", 0.6225, 0.867, 0.0454], ["P", 0.8739, 0.6349, 0.042], ["Ga", 0.0257, 0.236, 0.9967], ["Ga", 0.2292, 0.0064, 0.9975], ["Ga", 0.9785, 0.7664, 0.994], ["Ga", 0.2598, 0.4937, 0.0032], ["Ga", 0.4925, 0.2718, 0.999], ["Ga", 0.7728, 0.9816, 0.0166], ["Ga", 0.521, 0.7326, 0.9975], ["Ga", 0.7353, 0.532, 0.9994], ["O", 0.184, 0.5671, 0.8747], ["O", 0.9852, 0.2032, 0.8809], ["O", 0.6352, 0.4938, 0.7212], ["O", 0.3175, 0.3454, 0.7176], ["O", 0.6113, 0.9407, 0.5159], ["O", 0.9947, 0.9745, 0.4744], ["O", 0.1285, 0.9557, 0.7556], ["Pr", 0.2206, 0.4468, 0.5015], ["Si", 0.8303, 0.551, 0.8269], ["O", 0.6189, 0.879, 0.5981], ["Pr", 0.6564, 0.4848, 0.9045], ["O", 0.1078, 0.8576, 0.8306], ["Pr", 0.6041, 0.3865, 0.5219], ["O", 0.2892, 0.2507, 0.9076], ["O", 0.9962, 0.3192, 0.5327], ["O", 0.7974, 0.2794, 0.4794], ["Pr", 0.6404, 0.0236, 0.6757], ["O", 0.3934, 0.5137, 0.6203], ["O", 0.4262, 0.9477, 0.8883], ["Si", 0.3811, 0.3407, 0.9297], ["Si", 0.01, 0.8314, 0.6829], ["Pr", 0.538, 0.7029, 0.7279], ["Si", 0.7497, 0.176, 0.5994], ["Si", 0.4133, 0.6055, 0.5823], ["O", 0.2604, 0.1629, 0.666], ["O", 0.5118, 0.1042, 0.8023], ["O", 0.4898, 0.1964, 0.6834], ["Si", 0.1819, 0.9577, 0.8046], ["O", 0.7434, 0.3172, 0.5821], ["O", 0.6683, 0.7908, 0.6786], ["O", 0.8114, 0.4808, 0.5227], ["O", 0.5329, 0.5705, 0.5543], ["O", 0.0722, 0.4563, 0.696], ["O", 0.2421, 0.2539, 0.4767], ["Pr", 0.6256, 0.3337, 0.776], ["Si", 0.1482, 0.6668, 0.5714], ["Pr", 0.0013, 0.5247, 0.9132], ["Si", 0.8813, 0.2362, 0.9155], ["Pr", 0.8945, 0.8324, 0.8446], ["O", 0.8077, 0.4971, 0.9509], ["O", 0.5203, 0.2835, 0.9389], ["O", 0.1551, 0.0904, 0.4274], ["O", 0.8252, 0.62, 0.6945], ["O", 0.0993, 0.1086, 0.5605], ["O", 0.8082, 0.4046, 0.6621], ["Pr", 0.9769, 0.278, 0.6812], ["Si", 0.4735, 0.89, 0.599], ["O", 0.0981, 0.9235, 0.6566], ["Pr", 0.9721, 0.9603, 0.5942], ["O", 0.9615, 0.3127, 0.9507], ["O", 0.3539, 0.717, 0.9133], ["O", 0.9845, 0.9462, 0.904], ["O", 0.1576, 0.0936, 0.824], ["Si", 0.7768, 0.4787, 0.7046], ["Si", 0.0931, 0.2565, 0.568], ["Pr", 0.4042, 0.182, 0.6091], ["O", 0.4339, 0.4454, 0.4771], ["O", 0.0541, 0.5844, 0.5424], ["O", 0.7494, 0.9182, 0.8993], ["O", 0.416, 0.9861, 0.561], ["O", 0.0031, 0.1552, 0.7392], ["O", 0.2308, 0.3104, 0.5627], ["O", 0.0291, 0.303, 0.6107], ["O", 0.2758, 0.5572, 0.7501], ["Si", 0.8596, 0.9656, 0.9286], ["O", 0.7193, 0.0855, 0.7404], ["Pr", 0.1648, 0.0769, 0.8982], ["O", 0.2096, 0.5481, 0.9526], ["O", 0.0903, 0.7309, 0.7069], ["O", 0.7617, 0.1855, 0.813], ["Si", 0.9916, 0.0117, 0.7474], ["O", 0.1265, 0.6346, 0.6192], ["Pr", 0.2055, 0.0357, 0.4964], ["O", 0.8603, 0.8999, 0.976], ["Si", 0.3532, 0.2076, 0.7027], ["Si", 0.5021, 0.0393, 0.5209], ["Pr", 0.2836, 0.9169, 0.6939], ["O", 0.6251, 0.6138, 0.4559], ["O", 0.9084, 0.005, 0.79], ["O", 0.9007, 0.7996, 0.649], ["O", 0.1304, 0.6128, 0.4462], ["O", 0.7637, 0.304, 0.8966], ["O", 0.2841, 0.6085, 0.5537], ["Si", 0.2994, 0.4153, 0.7645], ["Si", 0.7783, 0.7124, 0.6569], ["O", 0.6101, 0.1387, 0.6126], ["Si", 0.2846, 0.5846, 0.9094], ["O", 0.852, 0.4091, 0.742], ["O", 0.1222, 0.1173, 0.9739], ["O", 0.6466, 0.1134, 0.447], ["O", 0.8667, 0.6615, 0.7949], ["Pr", 0.0018, 0.2539, 0.8094], ["O", 0.2622, 0.9289, 0.9467], ["O", 0.4221, 0.0241, 0.4777], ["O", 0.8315, 0.1103, 0.9394], ["O", 0.3422, 0.1069, 0.7409], ["O", 0.8275, 0.1283, 0.6412], ["O", 0.3753, 0.7301, 0.691], ["O", 0.7993, 0.7965, 0.4732], ["O", 0.8165, 0.0957, 0.5628], ["O", 0.4863, 0.8564, 0.9622], ["Pr", 0.5987, 0.0519, 0.8685], ["O", 0.8706, 0.8466, 0.5467], ["O", 0.759, 0.6453, 0.6126], ["O", 0.4262, 0.9664, 0.6395], ["O", 0.1236, 0.8101, 0.5587], ["O", 0.1661, 0.3732, 0.7833], ["O", 0.3522, 0.364, 0.9808], ["O", 0.9471, 0.4572, 0.8276], ["Pr", 0.8903, 0.4739, 0.5947], ["O", 0.705, 0.9451, 0.816], ["Si", 0.3832, 0.8601, 0.9262], ["Pr", 0.7978, 0.0237, 0.4965], ["Pr", 0.0456, 0.5569, 0.7576], ["Si", 0.4308, 0.0208, 0.7719], ["O", 0.2139, 0.8333, 0.472], ["O", 0.9879, 0.4296, 0.4645], ["Pr", 0.009, 0.7581, 0.4952], ["Si", 0.759, 0.0566, 0.7874], ["O", 0.0029, 0.7034, 0.945], ["O", 0.6961, 0.4832, 0.824], ["O", 0.4271, 0.3902, 0.7882], ["O", 0.4167, 0.7539, 0.5939], ["O", 0.9289, 0.9208, 0.7143], ["O", 0.4008, 0.4787, 0.9085], ["O", 0.6022, 0.6069, 0.973], ["Pr", 0.6861, 0.7471, 0.5444], ["Pr", 0.2472, 0.5578, 0.6729], ["O", 0.5211, 0.1829, 0.5328], ["Si", 0.897, 0.3785, 0.4993], ["O", 0.3288, 0.9346, 0.7962], ["O", 0.8273, 0.6185, 0.8731], ["O", 0.4945, 0.9267, 0.7381]]}, "definitions": "The barrier for holes is the channel's valence edge less the insulator's, and that for electrons is the insulator's conduction edge less the channel's. By our own rule, the glass's valence edge passes over one filled level for every 20 anions, which in oxides usually puts it 0.2 to 0.7 eV under the highest, and with nitrogen can put it further. Its conduction edge passes over up to as many empty levels that are spread over fewer than ten atoms.", "run_times": ["r²SCAN and HSE06 on the channel's crystal in our DFT code (8 atoms): 15 s on 16 vCPUs (AMD EPYC).", "melt, quench and vibrations of the glass with PET-MAD, 6 runs (99 atoms): 2,233 to 3,428 s each on 4 vCPUs (AMD EPYC).", "r²SCAN relaxation of the glass in our DFT code, 6 runs (99 atoms): 174 to 683 s each on 16 vCPUs (AMD EPYC, Intel Xeon).", "levels of the glass in our DFT code, once with HSE06 and twice with dielectric-dependent PBE0, 6 runs (99 atoms): 172 to 386 s each on 16 vCPUs (AMD EPYC, Intel Xeon).", "melt and quench of the insulator on the channel with PET-MAD, 10 runs (221 atoms): 524 to 1,483 s each on 16 vCPUs (AMD EPYC, Intel Xeon).", "r²SCAN relaxation of the stack in our DFT code, 10 runs (221 atoms): 180 to 525 s each on 16 vCPUs (AMD EPYC, Intel Xeon)."]}